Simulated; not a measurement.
{"formula": "Co13Pt3", "space_group": "P-6m2", "property": "shifts of the vibrations at Γ with pressure", "method": {"name": "harmonic modes at Γ, from force constants by displacements in r²SCAN, in cells with 2% less and more volume, with the shape and atoms relaxed, in the same magnetic order", "program": "The DFT code, with our own scripts for the modes and their slopes", "known_error": "In our only test on a metal, Sb, the slope was nearly twice the measured one, while in 14 insulators without moments, half of 62 measured slopes, all under 10 cm⁻¹ per GPa, were met within 0.4."}, "notes": ["A Grüneisen parameter is −d ln ν/d ln V, and a slope is that times the frequency over the bulk modulus, both at zero pressure and 0 K.", "In our tests, two codes' Grüneisen parameters differed by up to 0.15 for lines above 170 cm⁻¹, and mostly by up to 0.4 for those from 90 to 150, and none under 90 was compared. For a line near 90 cm⁻¹ that pressure softens fast, they were −5.9 and −4.4.", "In our tests on 20 non-magnetic metals in r²SCAN, 1.5 times the k-points along each axis changed the highest line's Grüneisen parameter by 3% or less in 18, and by 10 and 14% in the other two.", "The k-points can move a metal's low modes far: in our tests a denser mesh raised one by half in one metal, and made a large imaginary one real in another.", "The values leave out spin–orbit coupling.", "The remaining notes are on the crystal's structure and ground state.", "r²SCAN puts the magnetic metals Cr, Fe and Co too low in energy beside many of their compounds, so one that has been made can seem unstable, most of all where that element is among its competing phases.", "r²SCAN can give a metal moments that are too large, or that the real one lacks, and can choose the wrong order."], "caution": "Some of these results are doubtful; see the notes after them.", "structure": {"cell": {"a": 5.125, "c": 8.257}, "sites": [["Co", "1a", 0, 0, 0], ["Co", "3j", 0.4937, 0.5063, 0], ["Co", "3k", 0.8425, 0.1575, 0.5], ["Co", "6n", 0.163, 0.837, 0.2454], ["Pt", "1d", "1/3", "2/3", 0.5], ["Pt", "2i", "2/3", "1/3", 0.2503]], "relaxed_in": "r²SCAN", "starting_structure": "a calculated one from the Alexandria database"}, "values": {"highest_mode_slope_cm-1_per_GPa": 2.9, "highest_mode_gruneisen_parameter": 2.33, "least_gruneisen_parameter_of_modes_from_50_cm-1": 1.4, "modes": [{"frequency_cm-1": 70, "symmetry": "E′", "allowed_in": "Raman and infrared", "gruneisen_parameter": 1.6, "slope_cm-1_per_GPa": 0.5, "kinetic_energy_and_motion": "Co 73%, Pt 27%"}, {"frequency_cm-1": 75, "symmetry": "E′", "allowed_in": "Raman and infrared", "gruneisen_parameter": 2.0, "slope_cm-1_per_GPa": 0.7, "kinetic_energy_and_motion": "Co 51%, Pt 49%"}, {"frequency_cm-1": 78, "symmetry": "E″", "allowed_in": "Raman", "gruneisen_parameter": 1.7, "slope_cm-1_per_GPa": 0.6, "kinetic_energy_and_motion": "Pt 71%, Co 29%"}, {"frequency_cm-1": 79, "symmetry": "A2″", "allowed_in": "infrared", "gruneisen_parameter": 1.9, "slope_cm-1_per_GPa": 0.7, "kinetic_energy_and_motion": "Pt 69%, Co 31%"}, {"frequency_cm-1": 98, "symmetry": "E′", "allowed_in": "Raman and infrared", "gruneisen_parameter": 2.6, "slope_cm-1_per_GPa": 1.1, "kinetic_energy_and_motion": "Co 89%"}, {"frequency_cm-1": 98, "symmetry": "A1′", "allowed_in": "Raman", "gruneisen_parameter": 1.9, "slope_cm-1_per_GPa": 0.8, "kinetic_energy_and_motion": "Pt 78%, Co 22%"}, {"frequency_cm-1": 128, "symmetry": "A2″", "allowed_in": "infrared", "gruneisen_parameter": 4.7, "slope_cm-1_per_GPa": 2.7, "kinetic_energy_and_motion": "Co 83%, Pt 17%"}, {"frequency_cm-1": 128, "symmetry": "E″", "allowed_in": "Raman", "gruneisen_parameter": 1.4, "slope_cm-1_per_GPa": 0.8, "kinetic_energy_and_motion": "Co 91%"}, {"frequency_cm-1": 135, "symmetry": "A2′", "allowed_in": "neither Raman nor infrared", "gruneisen_parameter": 3.4, "slope_cm-1_per_GPa": 2.1, "kinetic_energy_and_motion": "Co 100%"}, {"frequency_cm-1": 144, "symmetry": "E′", "allowed_in": "Raman and infrared", "gruneisen_parameter": 2.1, "slope_cm-1_per_GPa": 1.4, "kinetic_energy_and_motion": "Co 97%"}, {"frequency_cm-1": 151, "symmetry": "E′", "allowed_in": "Raman and infrared", "gruneisen_parameter": 2.5, "slope_cm-1_per_GPa": 1.7, "kinetic_energy_and_motion": "Co 95%"}, {"frequency_cm-1": 156, "symmetry": "A1′", "allowed_in": "Raman", "gruneisen_parameter": 2.9, "slope_cm-1_per_GPa": 2.1, "kinetic_energy_and_motion": "Co 91%"}, {"frequency_cm-1": 164, "symmetry": "E″", "allowed_in": "Raman", "gruneisen_parameter": 2.1, "slope_cm-1_per_GPa": 1.6, "kinetic_energy_and_motion": "Co 100%"}, {"frequency_cm-1": 166, "symmetry": "E′", "allowed_in": "Raman and infrared", "gruneisen_parameter": 2.0, "slope_cm-1_per_GPa": 1.5, "kinetic_energy_and_motion": "Co 79%, Pt 21%"}, {"frequency_cm-1": 166, "symmetry": "A2″", "allowed_in": "infrared", "gruneisen_parameter": 2.9, "slope_cm-1_per_GPa": 2.2, "kinetic_energy_and_motion": "Co 66%, Pt 34%"}, {"frequency_cm-1": 200, "symmetry": "A2′", "allowed_in": "neither Raman nor infrared", "gruneisen_parameter": 2.39, "slope_cm-1_per_GPa": 2.2, "kinetic_energy_and_motion": "Co 100%"}, {"frequency_cm-1": 204, "symmetry": "A1′", "allowed_in": "Raman", "gruneisen_parameter": 2.23, "slope_cm-1_per_GPa": 2.1, "kinetic_energy_and_motion": "Co 96%"}, {"frequency_cm-1": 208, "symmetry": "E″", "allowed_in": "Raman", "gruneisen_parameter": 2.1, "slope_cm-1_per_GPa": 2.0, "kinetic_energy_and_motion": "Co 100%"}, {"frequency_cm-1": 208, "symmetry": "A1″", "allowed_in": "neither Raman nor infrared", "gruneisen_parameter": 2.35, "slope_cm-1_per_GPa": 2.2, "kinetic_energy_and_motion": "Co 100%"}, {"frequency_cm-1": 208, "symmetry": "A2″", "allowed_in": "infrared", "gruneisen_parameter": 2.8, "slope_cm-1_per_GPa": 2.6, "kinetic_energy_and_motion": "Co 81%, Pt 19%"}, {"frequency_cm-1": 213, "symmetry": "A2″", "allowed_in": "infrared", "gruneisen_parameter": 2.5, "slope_cm-1_per_GPa": 2.4, "kinetic_energy_and_motion": "Co 84%, Pt 16%"}, {"frequency_cm-1": 221, "symmetry": "E′", "allowed_in": "Raman and infrared", "gruneisen_parameter": 3.2, "slope_cm-1_per_GPa": 3.2, "kinetic_energy_and_motion": "Co 99%"}, {"frequency_cm-1": 227, "symmetry": "A2′", "allowed_in": "neither Raman nor infrared", "gruneisen_parameter": 2.19, "slope_cm-1_per_GPa": 2.3, "kinetic_energy_and_motion": "Co 100%"}, {"frequency_cm-1": 234, "symmetry": "A1′", "allowed_in": "Raman", "gruneisen_parameter": 2.91, "slope_cm-1_per_GPa": 3.1, "kinetic_energy_and_motion": "Co 97%"}, {"frequency_cm-1": 235, "symmetry": "E″", "allowed_in": "Raman", "gruneisen_parameter": 2.24, "slope_cm-1_per_GPa": 2.4, "kinetic_energy_and_motion": "Co 100%"}, {"frequency_cm-1": 242, "symmetry": "A2″", "allowed_in": "infrared", "gruneisen_parameter": 2.32, "slope_cm-1_per_GPa": 2.5, "kinetic_energy_and_motion": "Co 99%"}, {"frequency_cm-1": 251, "symmetry": "A1′", "allowed_in": "Raman", "gruneisen_parameter": 2.52, "slope_cm-1_per_GPa": 2.9, "kinetic_energy_and_motion": "Co 94%"}, {"frequency_cm-1": 252, "symmetry": "E′", "allowed_in": "Raman and infrared", "gruneisen_parameter": 2.21, "slope_cm-1_per_GPa": 2.5, "kinetic_energy_and_motion": "Co 81%, Pt 19%"}, {"frequency_cm-1": 260, "symmetry": "E″", "allowed_in": "Raman", "gruneisen_parameter": 2.38, "slope_cm-1_per_GPa": 2.8, "kinetic_energy_and_motion": "Co 80%, Pt 20%"}, {"frequency_cm-1": 273, "symmetry": "E′", "allowed_in": "Raman and infrared", "gruneisen_parameter": 2.33, "slope_cm-1_per_GPa": 2.9, "kinetic_energy_and_motion": "Co 80%, Pt 20%"}], "bulk_modulus_GPa": 220, "percent_change_of_axes_for_1_percent_of_volume": {"a": 0.33, "c": 0.33}}, "ground_state": {"method": "r²SCAN", "program": "dft", "energy_above_hull_meV_per_atom": 40, "magnetic_order": "ferromagnetic"}, "notes_on_the_results": {"notes": ["If it's really a metal, free electrons largely hide the infrared lines.", "A separate calculation of its harmonic spectrum, by frozen waves, found no imaginary mode at its own wavevectors."]}, "run_times": {"this_property": ["r²SCAN relaxation in a fixed cell, 5 runs (16 atoms, 600 k-points, spin-polarised): from 41 s (1 step) to 81 s (4 steps) on 16 vCPUs (AMD EPYC), summing to 5.3 min.", "r²SCAN finite-difference Γ-point phonons with their ground state, 3 runs (16 atoms, 600 k-points, spin-polarised): 32 min to 1.8 h each on 16 vCPUs, summing to 3.6 h.", "Together these used 59 vCPU-hours."]}}